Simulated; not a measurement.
{"formula": "Ti4AgIn5", "space_group": "P4/mmm", "property": "magnetic moments under pressure", "method": {"name": "r²SCAN, from cells of slightly less and more volume with the shape and atoms relaxed, at 0 K", "program": "dft", "known_error": "In our tests of r²SCAN on three strongly magnetic metals, the net moment's fall with pressure was within 12% of the measured one in two of them, but three times too small in YFe₂, and in 29 crystals whose d ln m/d ln V was 1 or more, another meta-GGA found no magnetic order in half, and typically differed by a factor of two in the rest."}, "caution": "The crystal's structure or ground state is in some doubt; see the notes after the results.", "structure": {"cell": {"a": 3.004, "c": 21.314}, "sites": [["Ti", "2g", 0, 0, 0.1996], ["Ti", "2g", 0, 0, 0.3994], ["Ag", "1a", 0, 0, 0], ["In", "1d", 0.5, 0.5, 0.5], ["In", "2h", 0.5, 0.5, 0.101], ["In", "2h", 0.5, 0.5, 0.2998]], "relaxed_in": "r²SCAN", "starting_structure": "a calculated one from the Alexandria database"}, "values": {"log_moment_slope_with_log_volume": 6.28, "hydrostatic_bulk_modulus_GPa": 88.9}, "ground_state": {"method": "r²SCAN", "program": "dft", "energy_above_hull_meV_per_atom": 27, "magnetic_order": "antiferromagnetic"}, "notes_on_the_results": {"notes": ["With 2% less and more volume (steps of 0.02 in ln V), and the shape and atoms relaxed, in the same magnetic order, the pressure changes by +1.85 and −1.70 GPa, which is a bulk modulus of 88.9 GPa. Each 1% of volume changes a by 0.28% and c by 0.44%.", "The integral of the spin density's size, which is 0.37 μB per atom, changes by −13.87% when squeezed and by +11.27% when stretched, so d ln m/d ln V is 6.28.", "The remaining notes are on the crystal's structure and ground state.", "Only some starts reach its moments, and DFT often gives such a metal moments that the real one lacks, so this one's may not be real."]}, "run_times": {"this_property": ["r²SCAN relaxation in a fixed cell, 7 runs (20 atoms, 256 k-points, spin-polarised): from 20 s (1 step) to 43 s (3 steps) on 16 vCPUs, summing to 3.7 min."]}}